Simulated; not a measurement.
{"material": "amorphous SiO₂/largely crystalline HfO₂ with an oxide layer of 50% Lu and 50% P", "family": "dipole layers between amorphous silica and largely crystalline hafnia", "design": {"dopant": "P", "codopant": "Lu", "share": 50}, "added_cations_1e14_per_cm2": {"Lu": 3.63, "P": 3.63}, "method": "Learned potentials made this structure. NEP89 quenched the two films, and PET-MAD relaxed them, and then, with every mass set to 25 u, melted the middle of the stack at 5000 K, held it at 3200 K for 4.5 ps, cooled it to 1400 K in 9 ps and then to 100 K, and relaxed it. r²SCAN at 500 eV (PAW, Γ point, dipole correction) then relaxed it for up to 12 steps, towards 0.12 eV/Å. Atoms tagged 0 stayed where the potentials put them, and those tagged 2 moved as one body. The undoped stacks' and crystalline oxides' values were calculated beforehand in the DFT code, with the same PAW files. A threshold shift is the vacuum step of a blank, which is the same stack with a layer of HfO₂, less this stack's. In trials with P alone, no chain of bonds joined the silica to the hafnia in 3 of 16 cells. The shift of such a cell is that of two separate faces with the oxide between them, and not of a bonded gate stack.", "check_against_measurements": "This method missed its check: for six elements, differences between mean shifts were 0.32 V off, where 0.25 was allowed and predicting no change gives 0.44. That supports a large change's direction, and not its size. The other quantities are unchecked. No measured shift was compared for Lu. No measured shift was compared for P.", "limits": "There is no silicon channel, gate metal or fixed charge, and the layer was put at the interface by hand. The potentials have no explicit long-range electrostatics. PET-MAD's energies favour large dipoles more than r²SCAN's do, so it probably exaggerates differences between layers. The slab's free faces can set its gap. The melt's height is fixed by an assumed volume for each oxide, which the added thickness mostly repeats.", "note": "This is one small glass. Its step scatters from glass to glass by 0.6 to 1.2 V, depending on the layer, so only the mean of many is a prediction. A state's shares are as the DFT code divides it among the atoms, and another division would give other shares.", "zero_of_the_shifts": "The blank only adds HfO₂ to HfO₂, which should shift nothing, yet its vacuum step lies 0.26 ± 0.05 V from that of the stack with no layer, for an unknown cause. So the zero of these shifts is unsure by about that much, and those from the blank were mostly more negative than the measured ones.", "threshold_shift_of_all_cells_V": {"mean": -0.295, "standard_error": 0.094, "cells": 126, "mean_from_the_stack_with_no_layer": -0.034}, "r2SCAN": {"vacuum_step_hafnia_less_silica_eV": -2.712, "slab_gap_eV": 3.061, "highest_filled_state_shares": {"Si": 0.02, "O": 0.92, "Hf": 0.01, "Lu": 0.05, "P": 0.0}, "lowest_empty_state_shares": {"Si": 0.0, "O": 0.4, "Hf": 0.6, "Lu": 0.0, "P": 0.0}, "threshold_shift_V": 1.203, "largest_force_left_eV_per_angstrom": 0.108, "dopants": {"Lu": {"effective_coordination_number": 4.71, "oxygen_bond_angstrom": 2.166, "share_of_its_oxygens_on_Si": 0.44, "share_of_its_oxygens_on_Hf": 0.39}, "P": {"effective_coordination_number": 3.95, "oxygen_bond_angstrom": 1.534, "share_of_its_oxygens_on_Si": 0.12, "share_of_its_oxygens_on_Hf": 0.56}}, "Si_O_Si_bridges": 41, "oxygens_on_one_Si": 14, "O_O_bonds": 0}, "structure_from_the_learned_potentials": {"cell_angstrom": [10.5, 10.5, 30.0], "elements": "Si O O O O O O Si O Si O O Si O Si Si O O O O O O O Si O Si Si Si O Si O O Si O Si O O O Si Si O O O O O O Si Si O O O O O O Si Si O O O O O Si Si O O O O Si O Si O Si O Hf Hf O Hf Hf Hf O O Hf Hf O O Hf Hf O Hf O O O O O O O Hf O Hf Hf O O O Hf O O O O O O Hf O O Hf O O O Hf O O O Hf O O O Hf O Hf O O O O O O O Hf Hf O Hf Hf O O O O O Lu O O O P P P O O O O O O O O Lu O O O Lu O P Lu", "tags": "000101010101000101100110101010011100000101101001111000110010110010111110122221212221221211212122211112212211221111111222222112211121212112212111111111111111111111111111", "positions_angstrom": [[4.192, 7.309, 6.397], [10.113, 2.678, 7.073], [5.676, 0.878, 5.275], [4.902, 5.967, 10.048], [7.445, 2.252, 6.78], [1.259, 8.154, 14.586], [2.158, 2.069, 6.551], [1.08, 8.589, 16.089], [2.629, 6.923, 6.169], [0.699, 2.31, 13.713], [1.363, 6.406, 8.497], [1.565, 7.513, 17.191], [7.486, 5.762, 8.731], [6.693, 7.176, 8.618], [5.198, 10.013, 6.094], [8.121, 0.363, 9.878], [8.448, 8.192, 6.53], [7.397, 5.241, 10.262], [6.089, 9.673, 12.55], [10.499, 6.681, 6.13], [5.989, 3.708, 5.407], [0.42, 4.964, 10.582], [9.982, 7.515, 10.098], [3.377, 1.341, 7.347], [0.686, 9.434, 11.73], [1.363, 6.176, 6.869], [0.078, 0.426, 11.662], [5.959, 2.256, 6.157], [0.167, 5.568, 13.294], [1.162, 3.162, 7.233], [6.44, 9.789, 7.115], [9.078, 6.203, 15.15], [0.712, 6.429, 9.963], [9.09, 0.149, 11.138], [8.837, 1.728, 7.377], [5.156, 6.067, 6.037], [8.263, 9.516, 8.933], [6.666, 4.734, 7.777], [5.213, 7.354, 9.235], [9.144, 6.18, 13.476], [4.788, 8.552, 5.49], [3.011, 2.713, 10.934], [1.385, 7.084, 11.407], [4.737, 2.256, 7.257], [6.676, 0.688, 10.525], [1.644, 3.34, 8.788], [6.424, 5.077, 6.183], [6.37, 0.738, 12.156], [5.52, 4.375, 12.088], [2.467, 4.854, 12.491], [8.096, 5.082, 13.028], [8.926, 6.031, 8.047], [8.643, 1.626, 8.985], [3.774, 10.405, 6.763], [6.057, 5.61, 11.183], [5.347, 8.342, 11.952], [4.245, 7.67, 7.994], [7.83, 5.786, 5.682], [5.107, 8.553, 10.322], [1.404, 4.589, 6.546], [9.354, 7.605, 12.69], [10.481, 8.024, 11.586], [8.938, 6.659, 6.537], [8.978, 0.225, 6.765], [0.137, 0.883, 13.214], [2.813, 1.052, 8.844], [6.333, 7.002, 11.984], [2.06, 2.109, 9.818], [0.855, 1.294, 10.54], [0.893, 4.66, 12.118], [4.028, 7.985, 12.758], [8.029, 9.513, 7.323], [0.823, 9.321, 21.079], [9.593, 1.549, 24.299], [4.345, 9.382, 23.198], [0.846, 7.943, 24.722], [6.094, 1.547, 24.299], [7.553, 6.147, 16.655], [9.593, 6.798, 24.298], [4.797, 3.639, 14.639], [2.595, 8.266, 22.905], [7.842, 9.385, 23.201], [2.594, 6.795, 24.295], [4.252, 9.975, 21.063], [0.84, 5.503, 24.664], [0.844, 4.132, 23.196], [4.55, 3.146, 19.263], [7.839, 5.505, 24.671], [1.274, 3.153, 19.12], [1.186, 4.415, 20.839], [7.845, 2.697, 24.725], [4.999, 9.112, 15.949], [6.094, 3.018, 22.91], [1.029, 4.412, 17.548], [7.845, 7.947, 24.725], [4.343, 7.944, 24.724], [7.842, 4.135, 23.199], [9.722, 3.141, 19.218], [2.328, 0.239, 20.605], [5.985, 7.483, 19.371], [7.474, 8.627, 20.75], [2.594, 3.015, 22.904], [4.342, 2.694, 24.723], [2.962, 5.547, 20.674], [7.839, 0.256, 24.674], [9.582, 0.296, 22.714], [0.72, 1.573, 20.616], [3.013, 4.592, 18.921], [0.846, 2.694, 24.723], [2.589, 0.291, 22.713], [9.532, 8.534, 20.453], [4.722, 3.846, 17.231], [3.049, 2.063, 19.809], [3.72, 3.116, 12.695], [0.313, 3.204, 12.4], [9.054, 5.065, 17.424], [7.054, 5.786, 18.925], [0.844, 9.382, 23.197], [9.592, 8.27, 22.91], [6.089, 0.295, 22.713], [0.84, 0.253, 24.666], [4.344, 4.133, 23.196], [2.59, 5.541, 22.712], [5.824, 9.396, 18.84], [10.414, 2.957, 14.986], [6.094, 6.796, 24.298], [6.088, 5.544, 22.712], [0.05, 4.713, 15.844], [8.112, 3.856, 21.033], [3.967, 6.846, 15.409], [4.344, 0.253, 24.669], [8.033, 0.719, 20.597], [6.095, 8.268, 22.91], [5.084, 1.681, 12.542], [9.581, 5.545, 22.712], [6.151, 0.051, 20.466], [8.842, 5.011, 19.488], [9.593, 3.02, 22.91], [2.594, 1.546, 24.296], [9.299, 2.11, 20.92], [4.343, 5.502, 24.668], [9.754, 6.698, 19.997], [5.781, 1.601, 19.239], [4.391, 4.209, 21.013], [7.536, 1.559, 12.92], [2.53, 6.846, 13.584], [1.381, 1.619, 17.694], [9.6, 9.499, 18.721], [3.743, 0.967, 17.194], [2.342, 0.452, 17.466], [5.197, 7.625, 15.874], [5.529, 3.451, 15.973], [9.955, 8.999, 16.311], [8.081, 7.914, 17.597], [6.491, 7.215, 15.175], [5.446, 7.0, 17.352], [1.835, 10.065, 16.307], [4.235, 6.986, 20.072], [7.936, 10.339, 17.003], [2.305, 2.317, 13.853], [2.761, 5.804, 17.016], [1.799, 5.358, 15.267], [6.12, 2.06, 16.04], [2.36, 10.05, 18.73], [6.911, 3.436, 13.448], [6.747, 4.42, 15.827], [8.874, 9.234, 17.376], [5.778, 0.223, 17.064]]}, "structure_after_r2SCAN": {"cell_angstrom": [10.5, 10.5, 30.0], "elements": "Si O O O O O O Si O Si O O Si O Si Si O O O O O O O Si O Si Si Si O Si O O Si O Si O O O Si Si O O O O O O Si Si O O O O O O Si Si O O O O O Si Si O O O O Si O Si O Si O Hf Hf O Hf Hf Hf O O Hf Hf O O Hf Hf O Hf O O O O O O O Hf O Hf Hf O O O Hf O O O O O O Hf O O Hf O O O Hf O O O Hf O O O Hf O Hf O O O O O O O Hf Hf O Hf Hf O O O O O Lu O O O P P P O O O O O O O O Lu O O O Lu O P Lu", "tags": "000101010101000101100110101010011100000101101001111000110010110010111110122221212221221211212122211112212211221111111222222112211121212112212111111111111111111111111111", "positions_angstrom": [[4.192, 7.309, 6.397], [10.113, 2.678, 7.073], [5.676, 0.878, 5.275], [4.916, 5.979, 10.081], [7.445, 2.252, 6.78], [1.582, 8.214, 14.536], [2.158, 2.069, 6.551], [1.432, 8.655, 16.035], [2.629, 6.923, 6.169], [0.884, 2.313, 13.714], [1.363, 6.406, 8.497], [1.973, 7.613, 17.141], [7.486, 5.762, 8.731], [6.693, 7.176, 8.618], [5.198, 10.013, 6.094], [8.178, 0.353, 9.873], [8.448, 8.192, 6.53], [7.434, 5.228, 10.256], [6.314, 9.654, 12.52], [10.499, 6.681, 6.13], [5.989, 3.708, 5.407], [0.524, 4.998, 10.62], [10.072, 7.552, 10.142], [3.377, 1.341, 7.347], [0.833, 9.502, 11.72], [1.363, 6.176, 6.869], [0.144, 0.459, 11.664], [5.959, 2.256, 6.157], [0.416, 5.601, 13.32], [1.162, 3.162, 7.233], [6.44, 9.789, 7.115], [9.402, 6.255, 15.156], [0.784, 6.457, 9.978], [9.173, 0.118, 11.121], [8.837, 1.728, 7.377], [5.156, 6.067, 6.037], [8.263, 9.516, 8.933], [6.666, 4.734, 7.777], [5.213, 7.354, 9.235], [9.393, 6.224, 13.489], [4.788, 8.552, 5.49], [3.099, 2.702, 10.909], [1.536, 7.134, 11.374], [4.737, 2.256, 7.257], [6.747, 0.713, 10.522], [1.644, 3.34, 8.788], [6.424, 5.077, 6.183], [6.504, 0.732, 12.147], [5.648, 4.37, 12.085], [2.664, 4.859, 12.435], [8.34, 5.136, 13.041], [8.926, 6.031, 8.047], [8.643, 1.626, 8.985], [3.774, 10.405, 6.763], [6.112, 5.622, 11.163], [5.5, 8.375, 11.916], [4.245, 7.67, 7.994], [7.83, 5.786, 5.682], [5.186, 8.571, 10.308], [1.404, 4.589, 6.546], [9.576, 7.658, 12.741], [10.647, 8.087, 11.59], [8.938, 6.659, 6.537], [8.978, 0.225, 6.765], [0.213, 0.929, 13.219], [2.813, 1.052, 8.844], [6.425, 6.996, 11.97], [2.096, 2.129, 9.812], [0.881, 1.363, 10.557], [1.082, 4.677, 12.114], [4.187, 8.094, 12.746], [8.029, 9.513, 7.323], [1.316, 9.454, 20.995], [10.096, 1.714, 24.212], [4.848, 9.547, 23.111], [1.349, 8.108, 24.636], [6.597, 1.712, 24.213], [7.906, 6.194, 16.616], [10.096, 6.963, 24.211], [5.064, 3.665, 14.626], [3.098, 8.431, 22.819], [8.346, 9.55, 23.114], [3.098, 6.96, 24.208], [4.756, 10.123, 20.99], [1.344, 5.668, 24.578], [1.347, 4.297, 23.11], [5.042, 3.306, 19.219], [8.342, 5.67, 24.584], [1.754, 3.276, 19.049], [1.669, 4.543, 20.8], [8.348, 2.862, 24.638], [5.384, 9.158, 15.888], [6.597, 3.183, 22.823], [1.434, 4.542, 17.511], [8.348, 8.111, 24.639], [4.846, 8.108, 24.637], [8.346, 4.3, 23.112], [10.207, 3.263, 19.172], [2.827, 0.371, 20.502], [6.487, 7.61, 19.267], [7.965, 8.756, 20.66], [3.097, 3.18, 22.817], [4.845, 2.859, 24.637], [3.432, 5.713, 20.588], [8.342, 0.421, 24.587], [10.085, 0.461, 22.627], [1.226, 1.697, 20.558], [3.469, 4.731, 18.867], [1.35, 2.859, 24.636], [3.093, 0.456, 22.626], [10.016, 8.659, 20.361], [5.09, 3.877, 17.194], [3.553, 2.184, 19.707], [3.879, 3.085, 12.636], [0.484, 3.241, 12.432], [9.431, 5.112, 17.37], [7.472, 5.841, 18.893], [1.348, 9.547, 23.11], [10.096, 8.435, 22.823], [6.592, 0.46, 22.627], [1.344, 0.418, 24.58], [4.847, 4.298, 23.11], [3.094, 5.706, 22.625], [6.275, 9.53, 18.753], [10.686, 3.002, 15.022], [6.597, 6.96, 24.212], [6.591, 5.709, 22.625], [0.406, 4.777, 15.799], [8.599, 3.98, 20.972], [4.374, 6.884, 15.332], [4.848, 0.417, 24.582], [8.53, 0.851, 20.524], [6.598, 8.433, 22.823], [5.198, 1.627, 12.545], [10.085, 5.71, 22.626], [6.644, 0.187, 20.356], [9.304, 5.122, 19.409], [10.097, 3.184, 22.823], [3.097, 1.711, 24.21], [9.803, 2.235, 20.855], [4.847, 5.666, 24.581], [10.21, 6.828, 19.893], [6.247, 1.742, 19.158], [4.86, 4.37, 20.954], [7.673, 1.565, 12.892], [2.771, 6.856, 13.518], [1.825, 1.735, 17.648], [10.012, 9.598, 18.622], [4.127, 1.006, 17.0], [2.736, 0.538, 17.365], [5.592, 7.676, 15.797], [5.863, 3.512, 15.91], [10.289, 8.953, 16.245], [8.422, 7.984, 17.613], [6.902, 7.288, 15.119], [5.849, 7.062, 17.291], [2.107, 10.164, 16.259], [4.76, 7.122, 20.029], [8.329, 10.393, 16.9], [2.489, 2.288, 13.822], [3.15, 5.898, 16.937], [2.167, 5.401, 15.212], [6.533, 2.157, 15.949], [2.82, 10.155, 18.643], [7.13, 3.476, 13.387], [7.039, 4.526, 15.777], [9.243, 9.283, 17.312], [6.172, 0.305, 16.957]]}, "run_times": ["melt and quench of 2 cells with the learned potential PET-MAD, 64 runs (168 atoms): 2,691 to 5,800 s each on 4 vCPUs (AMD EPYC, Intel Xeon).", "r²SCAN relaxation, 128 runs (168 atoms): 142 to 1,393 s each on 16 vCPUs (AMD EPYC, Intel Xeon).", "HSE06 single point, 4 runs (168 atoms): 432 to 876 s each on 16 vCPUs (AMD EPYC, Intel Xeon)."]}